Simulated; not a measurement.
{"formula": "C10H15Br2Cl3O", "space_group": "P2_1", "property": "refractive index and optical absorption", "method": {"name": "r²SCAN+rVV10 by independent particles, moved to HSE06's gap, without excitons, local fields, phonons or spin–orbit coupling", "program": "dft", "known_error": "In our tests on three crystals of molecules or rare-gas atoms the refractive index was 6 to 9% too high, partly because their relaxed cells are denser than the measured ones."}, "notes": ["Local fields, which are strong in a molecule or a molecular ion, would lower the index most along its bonds, and can halve the birefringence, though they hardly changed a carbonate's.", "The onsets rest on HSE06's gap, which is too narrow in such crystals, and leave out excitons, which lower a real edge and so take back much of that error, or reverse it. In our two tests, that gap lay 0.3 and 0.4 eV above the measured edge of absorption.", "The remaining notes are on the crystal's structure and ground state.", "In a crystal of molecules, the gap in r²SCAN+rVV10 was typically 35 to 45% narrower than by G₀W₀ in our tests."], "structure": {"cell": {"a": 11.127, "b": 6.122, "c": 11.63, "beta": 115.85}, "sites": [["C", "2a", 0.0165, 0, 0.3201], ["C", "2a", 0.1138, 0.5291, 0.7987], ["C", "2a", 0.1651, 0.3133, 0.8718], ["C", "2a", 0.2139, 0.1547, 0.8017], ["C", "2a", 0.2672, 0.3554, 0.01], ["C", "2a", 0.3271, 0.1536, 0.0908], ["C", "2a", 0.3878, 0.5499, 0.6063], ["C", "2a", 0.4033, 0.21, 0.2316], ["C", "2a", 0.4159, 0.8123, 0.3058], ["C", "2a", 0.4834, 0.0269, 0.3136], ["H", "2a", 0.0147, 0.8684, 0.3819], ["H", "2a", 0.0468, 0.8032, 0.8377], ["H", "2a", 0.1007, 0.9832, 0.2971], ["H", "2a", 0.1384, 0.1232, 0.705], ["H", "2a", 0.1915, 0.5816, 0.77], ["H", "2a", 0.2221, 0.4621, 0.0552], ["H", "2a", 0.2425, -0.0012, 0.8517], ["H", "2a", 0.2475, 0.0373, 0.0769], ["H", "2a", 0.3017, 0.2246, 0.796], ["H", "2a", 0.3284, 0.833, 0.3244], ["H", "2a", 0.3282, 0.4191, 0.5458], ["H", "2a", 0.3813, 0.7411, 0.2105], ["H", "2a", 0.3964, 0.0732, 0.0606], ["H", "2a", 0.466, 0.3529, 0.2443], ["H", "2a", 0.483, 0.6964, 0.3754], ["O", "2a", 0.1012, 0.6801, 0.8838], ["Br", "2a", 0.01, 0.1807, 0.8932], ["Br", "2a", 0.0566, 0.2662, 0.4257], ["Cl", "2a", 0.283, 0.2983, 0.2917], ["Cl", "2a", 0.297, 0.7896, 0.5848], ["Cl", "2a", 0.4035, 0.5199, 0.007]], "relaxed_in": "r²SCAN+rVV10", "starting_structure": "a measured one from the Crystallography Open Database"}, "values": {"refractive_index_at_long_wavelengths": 1.7, "electronic_permittivity": 2.88, "refractive_index_at_589_nm": 1.72, "refractive_index_at_589_nm_by_polarisation": {"at 11° from c": 1.66, "along b": 1.71, "at 14° from a": 1.79}, "birefringence_at_long_wavelengths": 0.114, "birefringence_at_589_nm": 0.128, "abbe_number": 41, "onset_of_direct_absorption_at_1_per_μm_eV": 5.32, "onset_above_band_gap_eV": 0.06, "onset_of_direct_absorption_at_10_per_μm_eV": 5.43, "direct_absorption_at_589_nm_per_μm": 0, "efficiency_of_an_ideal_solar_cell_0.5_μm_thick_by_direct_absorption_percent": 0.0}, "ground_state": {"method": "r²SCAN+rVV10", "program": "dft", "energy_above_hull_meV_per_atom": 138, "magnetic_order": "none"}, "notes_on_the_results": {"notes": ["Every transition is moved up by 1.00 eV, which makes the least direct gap 5.32 eV, as in HSE06. The band gap in HSE06 is 5.26 eV, and without phonons nothing is absorbed between the two.", "The transition across r²SCAN+rVV10's least direct gap, at Γ, is forbidden or nearly so: its Kane energy 2|p|²/m is under 0.01 eV. The first transition at that point whose mean Kane energy is 1 eV or more lies 0.35 eV higher.", "Some polarisation reaches 1 per μm at 5.32 eV, and at 5.79 eV all of them do, a spread of 0.47 eV. The first polarisation lies at 39° from a and the last at 4° from c, 81° apart.", "Up to 12 eV, the mean ε₂, smoothed by 0.1 eV, has 5 peaks, of which the lowest in energy and the most prominent are 2.3 at 5.7 eV, 1.3 at 7.4 eV, 3.1 at 8.1 eV and 3.6 at 10.8 eV."]}, "run_times": {"this_property": ["HSE06 single point with band energies (62 atoms, 9 k-points, bands at 7 k-points): 35 s on 16 vCPUs (Intel Xeon).", "r²SCAN+rVV10 single point with independent-particle optics (62 atoms, 32 k-points, 16-point k-mesh for the optics, 259 bands, k·p interpolation between the k-points): 61 s on 16 vCPUs (Intel Xeon).", "r²SCAN+rVV10 single point with independent-particle optics (62 atoms, 32 k-points, 1 k-point for the optics, 98 empty bands): 92 s on 16 vCPUs (Intel Xeon).", "Together these used 50 vCPU-minutes."]}}